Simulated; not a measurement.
{"formula": "Ba3Sr4Mg2", "space_group": "C2/m", "property": "Bader charges", "method": {"name": "r²SCAN, with Bader's analysis of the density", "program": "our DFT code", "known_error": "In our tests on over 100 crystals, our DFT code's and VASP's mean charges of an element differed by 0.01 e in the median, and by about 0.3 e at most, in perchlorates, where our DFT code's match a calculation with all the electrons."}, "notes": ["Sites are numbered by element in the order of the structure's list, and are given only where an element's atoms differ by 0.05 e or more.", "A Bader charge is not an oxidation state: in a salt it's usually smaller, and in an alloy it also counts how the atoms share the space.", "Our own script averages the atoms' charges, and gives any maximum of the density on a bond between two like atoms of a non-metal or metalloid to those atoms."], "caution": "Some of these results are doubtful; see the notes after them.", "structure": {"cell": {"a": 15.573, "b": 6.35, "c": 9.636, "beta": 105.35}, "sites": [["Ba", "2a", 0, 0, 0], ["Ba", "4i", 0.4113, 0, 0.6508], ["Sr", "4i", 0.1388, 0, 0.6402], ["Sr", "4i", 0.3307, 0, 0.0372], ["Mg", "4i", 0.2172, 0, 0.3082]], "relaxed_in": "r²SCAN", "starting_structure": "a calculated one from the Alexandria database"}, "values": {"mean_charges_e": null}, "ground_state": {"method": "r²SCAN", "program": "our DFT code", "energy_above_hull_meV_per_atom": 51, "magnetic_order": "ferromagnetic", "kind_of_order_is_decided_in_this_method": false}, "notes_on_the_results": {"notes": ["A run for this analysis departs from the ground state's: a moment differs by 0.35 μB. So one of the two isn't converged, or they are in different states. For that reason its figures, which follow, don't count as the crystal's values.", "Bader charges, in e, as each element's mean: Ba +0.69, Sr +0.46 and Mg −1.96.", "Where an element's atoms differ, their charges by site are: Sr1 +0.51 and Sr2 +0.41.", "The atoms' regions have mean volumes, in Å³, of: Ba 45.5, Sr 45.2 and Mg 71.0.", "The remaining notes are on the crystal's structure and ground state.", "The magnetic order is undecided, since a rougher run with opposed spins, which are slight within the atomic spheres, ended near or below parallel spins and wasn't followed up. DFT often gives a metal weak moments that the real one lacks, so this one's may not be real."]}, "run_times": {"this_property": ["Our DFT code, r²SCAN single point with Bader charges, 2 runs (9 atoms, 200 k-points, spin-polarised): 3.5 to 4.5 min each on 16 vCPUs."]}}